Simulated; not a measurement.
{"title": "On α-PdCl₂(110), one Pd atom takes 2 NH₃", "sort": "ligand addition", "process": "A model of a step in thermal atomic layer etching. Materials and reagents are varied systematically, so this pair needn't be a known or workable etch.", "surface": "α-PdCl₂(110). The reacting atom is one of the top Pd atoms, chosen for its low coordination. It starts with 4 Cl as neighbours, of which no Cl is terminal.", "notation": "Each energy is that of its equation's right side less the left, so it's negative where energy is released. What isn't in square brackets is a gas.", "series": [{"series": "On chlorides, heavier halides and chlorinated surfaces, a metal atom takes 2 NH₃", "what_changes": "the surface", "here": "α-PdCl₂(110)"}, {"series": "On α-PdCl₂(110), one Pd atom takes 2 of a neutral base", "what_changes": "the ligand", "here": "NH₃"}, {"series": "On α-PdCl₂(110), one Pd atom takes one NH₃ after another", "what_changes": "their number", "here": 2}], "method": {"slab": "The slab was cut from the crystal, at r²SCAN+rVV10's lattice, as a stoichiometric and nonpolar one whose ending the learned potential PET-MAD chose. Both its sides were relaxed in r²SCAN+rVV10 before its lowest atoms were held. For this record DFT relaxed all but the 20 held atoms of the slab's 72 (Pd₂₄Cl₄₈), in a periodic cell of 13.30 by 13.30 Å at 61° (1.55 nm²) that is 30 Å high.", "dft": "Plane-wave PAW DFT in our DFT code, with a cutoff of 570 eV (around which the plane waves fade out), a 2×2 mesh of k-points shifted from Γ by 0.5 and 0.5 of a step, Gaussian smearing of 0.02 eV and a dipole correction. Each gas is one molecule in a box, at the same cutoff. Structures were converged on r²SCAN+rVV10's own forces, to 0.03 eV/Å unless a doubt says otherwise, by our optimiser, in which a learned potential only chooses the next point. Each energy is then a single point with a search for lower electronic states, magnetic ones included. The values in HSE06-D3(BJ), rev-vdW-DF2 and RPBE are such single points on r²SCAN+rVV10's structures, and not those methods' own minima or saddles. RPBE has no dispersion term, so can put a state that dispersion binds, as it does a large adsorbed molecule, far too high.", "search": "Each changed surface was searched with the potential PET-MAD-S 1.6, learned from r²SCAN without spin, with D3(BJ) added, in 192 to 624 relaxations from random starts, short hot dynamics, ligands placed anew and hops of anions. Only forms in which every ligand is whole and bonded to the reacting atom, and no other metal atom has moved by over 1.6 Å, were counted. Those counts include a deeper search, from new starts and with more moves of anions, for the surface with 2 NH₃ on its Pd atom and the surface without its Pd atom and 2 Cl. The vacancy was also searched without the limit on moves. Molecules' shapes and spins were searched with the learned potential OrbMol-v2. DFT relaxed the lowest one or few of each, and its own lowest is given. A lower form may exist.", "crystal": "The bulk crystal is PdCl₂ in the space group Pnnm, relaxed in r²SCAN+rVV10, with a 6×2×6 mesh of k-points."}, "known_errors": ["This sort of step hasn't been checked against measurements on surfaces.", "A search with twice the effort and another seed led DFT to a form of one of the changed surfaces over 0.1 eV lower in 11 of 46 repeated cases (by up to 1.33 eV). Those repeats were made without any deeper search. On halides, slabs with 1.5 to 2.1 times the atoms changed 12 cases' energies by 0.076 eV on average (2.1% of their mean size), and by at most 0.22. VASP, on the same structures and where it found the same total moments, changed 26 cases' energies by 0.035 eV on average (1.3% of their mean size), and by at most 0.18. A finer k-mesh changed 24 cases' energies by 0.007 eV on average (0.2% of their mean size), and by at most 0.08.", "With two or more ligands on the atom, one search alone can miss a far lower form. ", "Molecules and crystals passed our check of the changes between like cases, against measured or tabulated enthalpies, which include the vibrations that these energies lack. r²SCAN+rVV10's mean errors, with their shares of the enthalpies' mean size, were 0.17 eV (5%) for 19 sublimations of halides, 0.10 eV (9%) for 13 gaseous dimers and adducts, 0.31 eV (33%) for 9 gas reactions that each exchange two to four F for Cl (half of it from InF₃ alone) and 0.33 eV (35%) for 4 reactions that form gaseous acetylacetonates. In the first two groups its values mostly lie above the enthalpies. On r²SCAN+rVV10's structures the four shares were 4, 8, 50 and 52% in HSE06-D3(BJ); 11, 10, 39 and 46% in rev-vdW-DF2; 43, 42, 41 and 53% in RPBE; 4, 5, 35 and 24% in ωB97M-V.", "Energies are electronic ones, extrapolated to no smearing, with no zero-point, thermal or entropy terms and no spin–orbit coupling. They hold for this slab and coverage, and the slab's size wasn't varied for this case.", "These are differences between minima. No barrier was calculated, nor any decomposition of the ligands, and each gas is the one written molecule, though some would condense or form larger ones."], "values": [{"quantity": "energy to take up the last ligand", "definition": "[the surface with 1 NH₃ on its Pd atom] + NH₃ → [the surface with 2 NH₃ on its Pd atom]", "eV": {"r²SCAN+rVV10": -1.25, "HSE06-D3(BJ)": -1.19, "rev-vdW-DF2": -1.24, "RPBE": -1.31}, "agreement": "The 3 methods with dispersion agree on the sign, and span 0.06 eV, or 5% of r²SCAN+rVV10's value. RPBE, without dispersion, has the same sign as r²SCAN+rVV10."}, {"quantity": "energy for the atom to leave with its ligands", "definition": "[the surface with 2 NH₃ on its Pd atom] → [the surface without its Pd atom and 2 Cl] + PdCl₂(NH₃)₂", "eV": {"r²SCAN+rVV10": 3.25, "HSE06-D3(BJ)": 3.51, "rev-vdW-DF2": 2.84, "RPBE": 1.25}, "agreement": "The 3 methods with dispersion agree on the sign, and span 0.67 eV, or 21% of r²SCAN+rVV10's value. RPBE, without dispersion, has the same sign as r²SCAN+rVV10."}, {"quantity": "energy for the atom to leave as its plain halide", "definition": "[the starting surface] → [the surface without its Pd atom and 2 Cl] + PdCl₂", "eV": {"r²SCAN+rVV10": 5.25, "HSE06-D3(BJ)": 5.58, "rev-vdW-DF2": 4.62, "RPBE": 2.37}, "agreement": "The 3 methods with dispersion agree on the sign, and span 0.96 eV, or 18% of r²SCAN+rVV10's value. RPBE, without dispersion, has the same sign as r²SCAN+rVV10."}, {"quantity": "energy of the whole removal from this site", "definition": "[the starting surface] + 2 NH₃ → [the surface without its Pd atom and 2 Cl] + PdCl₂(NH₃)₂", "eV": {"r²SCAN+rVV10": 1.49, "HSE06-D3(BJ)": 1.87, "rev-vdW-DF2": 1.08, "RPBE": -0.5}, "agreement": "The 3 methods with dispersion agree on the sign, and span 0.79 eV, or 53% of r²SCAN+rVV10's value. RPBE, without dispersion, has the opposite sign to r²SCAN+rVV10."}, {"quantity": "energy of the vacancy's healing", "definition": "[the surface without its Pd atom and 2 Cl] → [the surface without its Pd atom and 2 Cl, with its other metal atoms free to change sites]", "eV": {"r²SCAN+rVV10": -1.26, "HSE06-D3(BJ)": -1.17, "rev-vdW-DF2": -1.23, "RPBE": -1.37}, "agreement": "The 3 methods with dispersion agree on the sign, and span 0.09 eV, or 7% of r²SCAN+rVV10's value. RPBE, without dispersion, has the same sign as r²SCAN+rVV10."}, {"quantity": "energy of the whole removal from the bulk crystal", "definition": "[one Pd atom's share of the bulk crystal] + 2 NH₃ → PdCl₂(NH₃)₂", "eV": {"r²SCAN+rVV10": -0.8, "HSE06-D3(BJ)": -0.67, "rev-vdW-DF2": -0.85, "RPBE": -1.4}, "agreement": "The 3 methods with dispersion agree on the sign, and span 0.18 eV, or 22% of r²SCAN+rVV10's value. RPBE, without dispersion, has the same sign as r²SCAN+rVV10."}], "notes": ["With 1 NH₃, 1 of the surface's own Cl has gone to a new site, and that state's energy includes this, on which the methods can differ much.", "With 2 NH₃, 1 of the surface's own Cl has gone to a new site, and that state's energy includes this, on which the methods can differ much.", "For PdCl₂, a form whose total moment is 2 μB smaller lies only 0.21 eV higher in r²SCAN+rVV10. The other methods didn't calculate it.", "The energies of leaving and removal are to the vacancy at the atom's own site. Adding the energy of healing gives them once its neighbours have moved."], "states": {"about": "All of these are r²SCAN+rVV10's, unless a key names another method. An atom's number is its place in the cell, and a bonded neighbour is any atom within about 1.3 times the sum of the covalent radii. Atoms' moments are Hirshfeld's. A slab's gap and edges are those of the whole thin slab at its k-points, surface states and underside included, so they aren't the material's own. Those points omit Γ, so they can overstate even the slab's gap, and serve only to compare states. Where a molecule has no bound empty level, its LUMO is a state of its box. The dipole is the whole cell's, and is positive where its positive end is on top. Numbers differ from state to state. Positions are those of the reacting atom, its ligands and their bonded neighbours, or of the atoms around a vacancy, with the vacuum along +z.", "each": [{"state": "the starting surface", "formula": "Pd₂₄Cl₄₈", "bonded_neighbours_Å": {"Pd15": "Cl58 2.31, Cl59 2.31, Cl60 2.31, Cl69 2.31"}, "bonds_that_tie_it_to_the_surface_Å": {"Pd15": [2.31, 2.31, 2.31, 2.31]}, "bader_charges_e": {"Pd15": 0.69}, "gap_eV": {"r²SCAN+rVV10": 1.17, "HSE06-D3(BJ)": 2.55}, "band_edges_from_the_vacuum_eV": {"r²SCAN+rVV10": {"highest_filled": -6.67, "lowest_empty": -5.5}, "HSE06-D3(BJ)": {"highest_filled": -7.51, "lowest_empty": -4.96}}, "dipole_e_Å": 0.0, "positions_Å": "Pd15 13.48 4.01 14.07; Cl58 12.97 1.76 14.23; Cl59 11.26 4.66 14.22; Cl60 13.98 6.27 14.00; Cl69 15.70 3.36 14.00"}, {"state": "the surface with 1 NH₃ on its Pd atom", "formula": "Pd₂₄NH₃Cl₄₈", "other_starts_relaxed_by_dft_lie_higher_by_eV": [0.0], "bonded_neighbours_Å": {"Pd15": "N73 2.02, Cl60 2.31, Cl58 2.32, Cl59 2.35"}, "bonds_that_tie_it_to_the_surface_Å": {"Pd15": [2.31, 2.32, 2.35]}, "ligands'_bonds_to_metal_atoms_Å": ["NH₃: N73–Pd15 2.02"], "rise_from_its_starting_place_Å": 0.02, "bader_charges_e": {"Pd15": 0.72, "N73": -1.05, "sum over the ligands": 0.25}, "gap_eV": {"r²SCAN+rVV10": 0.87, "HSE06-D3(BJ)": 2.2}, "dipole_e_Å": -0.4}, {"state": "the surface with 2 NH₃ on its Pd atom", "formula": "Pd₂₄N₂H₆Cl₄₈", "other_starts_relaxed_by_dft_lie_higher_by_eV": [0.0, 0.13], "bonded_neighbours_Å": {"Pd15": "N73 2.04, N77 2.05, Cl59 2.31, Cl69 2.33"}, "bonds_that_tie_it_to_the_surface_Å": {"Pd15": [2.31, 2.33]}, "ligands'_bonds_to_metal_atoms_Å": ["NH₃: N73–Pd15 2.04", "NH₃: N77–Pd15 2.05"], "rise_from_its_starting_place_Å": 1.17, "bader_charges_e": {"Pd15": 0.75, "N73": -1.05, "N77": -1.05, "sum over the ligands": 0.49}, "gap_eV": {"r²SCAN+rVV10": 0.85, "HSE06-D3(BJ)": 2.18}, "band_edges_from_the_vacuum_eV": {"r²SCAN+rVV10": {"highest_filled": -6.27, "lowest_empty": -5.43}, "HSE06-D3(BJ)": {"highest_filled": -7.08, "lowest_empty": -4.9}}, "dipole_e_Å": 0.06, "positions_Å": "Pd15 13.67 4.53 15.24; Cl59 12.18 5.78 16.50; Cl69 15.18 3.22 14.05; N73 12.13 4.03 13.99; H74 12.34 4.25 13.02; H75 11.27 4.51 14.25; H76 11.99 3.03 14.09; N77 15.20 5.09 16.47; H78 15.12 4.68 17.40; H79 15.16 6.11 16.54; H80 16.10 4.82 16.08"}, {"state": "NH₃", "formula": "NH₃", "bader_charges_e": {"N1": -1.05}}, {"state": "the surface without its Pd atom and 2 Cl", "formula": "Pd₂₃Cl₄₆", "other_starts_relaxed_by_dft_lie_higher_by_eV": [0.06, 0.14, 0.23, 0.41], "bonded_neighbours_Å": {"Cl57": "Pd16 2.24", "Cl66": "Pd21 2.24", "Pd16": "Cl57 2.24, Cl60 2.31, Cl59 2.38, Cl41 2.42", "Pd21": "Cl66 2.24, Cl65 2.31, Cl62 2.38, Cl40 2.42"}, "gap_eV": {"r²SCAN+rVV10": 0.56, "HSE06-D3(BJ)": 1.68}, "dipole_e_Å": -0.51, "positions_Å": "Pd16 12.09 7.14 13.87; Pd21 15.55 1.28 13.87; Cl57 14.22 6.67 14.40; Cl66 16.16 3.37 14.40"}, {"state": "PdCl₂(NH₃)₂", "formula": "PdN₂H₆Cl₂", "bonded_neighbours_Å": {"Pd1": "N4 2.04, N8 2.04, Cl3 2.29, Cl2 2.29"}, "bader_charges_e": {"Pd1": 0.69, "Cl2": -0.59, "Cl3": -0.59, "N4": -1.02, "N8": -1.02}, "homo_lumo_gap_eV": {"r²SCAN+rVV10": 2.67, "HSE06-D3(BJ)": 4.04}, "positions_Å": "Pd1 8.01 8.00 8.94; Cl2 9.73 6.53 8.61; Cl3 6.27 9.46 9.25; N4 7.63 7.16 10.75; H5 6.65 6.91 10.81; H6 7.84 7.82 11.49; H7 8.21 6.33 10.85; N8 8.38 8.85 7.12; H9 9.00 9.64 7.24; H10 7.51 9.19 6.72; H11 8.82 8.17 6.51"}, {"state": "PdCl₂", "formula": "PdCl₂", "other_starts_relaxed_by_dft_lie_higher_by_eV": [0.21], "bonded_neighbours_Å": {"Pd1": "Cl2 2.18, Cl3 2.18"}, "bader_charges_e": {"Pd1": 0.68, "Cl3": -0.34}, "moments_muB": {"molecule": 2.0, "Pd1": 1.11, "Cl2": 0.44, "Cl3": 0.44}}, {"state": "the surface without its Pd atom and 2 Cl, with its other metal atoms free to change sites", "formula": "Pd₂₃Cl₄₆", "other_starts_relaxed_by_dft_lie_higher_by_eV": [0.2], "bonded_neighbours_Å": {"Pd7": "Cl54 2.34, Cl42 2.34, Cl66 2.35, Cl57 2.35", "Cl66": "Pd21 2.31, Pd7 2.35", "Cl57": "Pd16 2.31, Pd7 2.35", "Pd21": "Cl66 2.31, Cl40 2.32, Cl62 2.32, Cl65 2.35", "Pd16": "Cl57 2.31, Cl41 2.32, Cl59 2.32, Cl60 2.35"}, "gap_eV": {"r²SCAN+rVV10": 1.15, "HSE06-D3(BJ)": 2.52}, "dipole_e_Å": -0.06}]}, "run_times": ["r²SCAN+rVV10 relaxation in our DFT code, with the learned potential PET-MAD choosing the steps, 13 runs (69 to 80 atoms): 73 to 872 s each on 16 vCPUs (AMD EPYC, Intel Xeon).", "r²SCAN+rVV10 single point in our DFT code, with a search for lower electronic states, 13 runs (69 to 80 atoms): 281 to 1,418 s each on 16 vCPUs (AMD EPYC, Intel Xeon).", "search for low forms with the learned potential PET-MAD and D3(BJ), 7 runs (69 to 80 atoms): 975 to 2,567 s each on 16 vCPUs (AMD EPYC, Intel Xeon).", "search for low forms with the learned potential PET-MAD and D3(BJ) (72 atoms): 935 s on 32 vCPUs (AMD EPYC).", "rev-vdW-DF2 single point in our DFT code, with a search for lower electronic states, 5 runs (69 to 80 atoms): 170 to 443 s each on 16 vCPUs (AMD EPYC, Intel Xeon).", "RPBE single point in our DFT code, with a search for lower electronic states, 5 runs (69 to 80 atoms): 154 to 488 s each on 16 vCPUs (AMD EPYC, Intel Xeon).", "HSE06-D3(BJ) single point in our DFT code, with a search for lower electronic states, 2 runs (69 to 72 atoms): 30 to 31 s each on one H200.", "HSE06-D3(BJ) single point in our DFT code, with a search for lower electronic states, 3 runs (69 to 80 atoms): 36 to 82 s each on one H100.", "search for a molecule's low forms with the learned potential OrbMol-v2, 3 runs (3 to 11 atoms): 14 to 40 s each on 8 vCPUs (AMD EPYC, Intel Xeon).", "r²SCAN+rVV10 relaxation of a molecule in our DFT code, with the learned potential OrbMol-v2 choosing the steps, 4 runs (3 to 11 atoms): 15 to 96 s each on 16 vCPUs (AMD EPYC).", "r²SCAN+rVV10 single point of a molecule in our DFT code, with a search for lower electronic states, 4 runs (3 to 11 atoms): 36 to 174 s each on 8 vCPUs (AMD EPYC).", "rev-vdW-DF2 single point of a molecule in our DFT code, with a search for lower electronic states, 3 runs (3 to 11 atoms): 23 to 115 s each on 8 vCPUs (AMD EPYC, Intel Xeon).", "RPBE single point of a molecule in our DFT code, with a search for lower electronic states, 3 runs (3 to 11 atoms): 12 to 56 s each on 8 vCPUs (AMD EPYC, Intel Xeon).", "HSE06-D3(BJ) single point of a molecule in our DFT code, with a search for lower electronic states (4 atoms): 23 s on 8 vCPUs (AMD EPYC).", "ωB97M-V single point of a molecule in our DFT code, with a search for lower electronic states (4 atoms): 68 s on 8 vCPUs (AMD EPYC).", "HSE06-D3(BJ) single point of a molecule in our DFT code, with a search for lower electronic states (11 atoms): 26 s on one H100.", "ωB97M-V single point of a molecule in our DFT code, with a search for lower electronic states (11 atoms): 17 s on one H100.", "HSE06-D3(BJ) single point of a molecule in our DFT code, with a search for lower electronic states (3 atoms): 18 s on one H200.", "ωB97M-V single point of a molecule in our DFT code, with a search for lower electronic states (3 atoms): 37 s on one H200.", "r²SCAN+rVV10 single point of the bulk crystal in our DFT code, with a search for lower electronic states (6 atoms): 10 s on 16 vCPUs (AMD EPYC).", "rev-vdW-DF2 single point of the bulk crystal in our DFT code, with a search for lower electronic states (6 atoms): 7 s on 16 vCPUs (AMD EPYC).", "RPBE single point of the bulk crystal in our DFT code, with a search for lower electronic states (6 atoms): 5 s on 16 vCPUs (AMD EPYC).", "HSE06-D3(BJ) single point of the bulk crystal in our DFT code, with a search for lower electronic states (6 atoms): 12 s on one H200."]}